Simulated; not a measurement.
{"formula": "Y4RuIr3", "space_group": "I4/mmm", "property": "Mössbauer parameters", "of": {"nucleus": "99Ru"}, "method": {"name": "r²SCAN", "program": "dft", "known_error": "In our tests its isomer shifts missed 11 measured ones by 0.06 mm/s on average, of a range of 1.9."}, "notes": ["The parameters are for atoms at rest. Velocities are for the γ ray of 89.4 keV. The coupling is eQVzz, for the excited level's tabulated quadrupole moment Q of +231 mb (Stone, IAEA, INDC(NDS)-0833, 2021).", "The isomer shift is against Ru metal, from the density at the nucleus by a straight line that is fitted to the measured shifts of 11 sites. Four of those are complex ions, which we calculated in salts of our own choice. We haven't compared this nucleus's calculated couplings with measured ones.", "Spin–orbit coupling is left out, which can move the gradients at and beside Ir. In our tests it moved some heavy elements' by next to nothing, and Bi's in Bi₂Se₃ by over half."], "caution": "Some of these results are doubtful; see the notes after them.", "values": {"sites": {"Ru": {"isomer_shift_mm_per_s": -0.27, "quadrupole_coupling_mm_per_s": 0.05}}}, "structure": {"cell": {"a": 4.822, "c": 13.628}, "sites": [["Y", "8g", 0, 0.5, 0.1243], ["Ru", "2a", 0, 0, 0], ["Ir", "2b", 0, 0, 0.5], ["Ir", "4e", 0, 0, 0.2489]], "relaxed_in": "r²SCAN", "starting_structure": "a guess, made by putting other elements into another crystal's structure, and relaxing or resizing it with learned potentials"}, "ground_state": {"method": "r²SCAN", "program": "dft", "energy_above_hull_meV_per_atom": 20, "magnetic_order": "none"}, "notes_on_the_results": {"notes": ["At Ru, a coarser mesh of k-points changes the quadrupole coupling by 0.02 mm/s.", "So its gradient, in 10²¹ V/m², isn't given as a value: Vzz = +0.67 along c and η = 0.", "By Löwdin's projections, Ru's d orbitals hold 7.57 electrons, and dxy + dx²−y² − (dxz + dyz)/2 − dz² is +0.01, with z along the axis of Vzz. These counts move charge from anions to cations, so they compare only between sites with like neighbours, and to about 0.03 electron. A positive imbalance makes Vzz more positive, but uneven p orbitals, which aren't counted, often outweigh it."]}, "run_times": {"this_property": ["r²SCAN single point with electric field gradients (8 atoms, 2,700 k-points): 13 s on 16 vCPUs (AMD EPYC).", "r²SCAN single point with electric field gradients (8 atoms, 1,200 k-points): 25 s on 4 vCPUs (AMD EPYC).", "r²SCAN single point (8 atoms, 576 k-points): 21 s on 4 vCPUs (AMD EPYC).", "Together these used 6.5 vCPU-minutes."]}}